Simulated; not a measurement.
{"series": "recombinative desorption, as the crystal changes (reaction: Cl* + H* → HCl(g); face: (001)-2×1; cover of the other sites: H; strain: that of growth on Si; at neighbouring atoms of two dimers in one row (Ge–Cl and Ge–H))", "what_changes": "the crystal", "about": "These values are gathered from the members' own records, and the series may have further members that aren't given here. A pair of members is compared in the methods that have both. The methods disagree on it if two put it in opposite orders, each by more than any stated margin, and it's otherwise too close to tell if one is within that margin. Signs are counted likewise. A percentage is null where the mean size is within the margin. Agreement between methods doesn't show that they're right.", "quantities": [{"quantity": "the reaction energy, in eV", "methods_and_checks": ["Plane-wave PAW DFT on slabs in the DFT code, with no zero-point terms. A learned potential proposed the structures, r²SCAN+rVV10 converged them, and any other method is a single point on those. This sort of step missed our check against measurements. Against 6 measured barriers to the desorption of H₂ from Si, Ge and diamond, and of HCl and HBr from Ge, with zero-point terms added and the lowest of our mechanisms for each, r²SCAN+rVV10 was off by 0.33 eV on average (15% of their mean size), and too high in 4. On the same structures the error was 0.34 eV (15%) in HSE06-D3(BJ), 0.43 eV (19%) in rev-vdW-DF2, 0.49 eV (21%) in RPBE. Of 8 differences over 0.3 eV between those cases, r²SCAN+rVV10 had the right sign in 8, and was off by 0.63 eV (39%) on average. Most of the references rest on desorption peaks with an assumed prefactor, and are uncertain by about 15%. The largest misses, on diamond, are each for one mechanism. RPBE has no dispersion term, so can put a state that dispersion binds, as it does a large adsorbed molecule, far too high. The methods' agreement is therefore also counted without it."], "members": [{"member": "Si", "r²SCAN+rVV10": 2.39, "HSE06-D3(BJ)": 2.42, "rev-vdW-DF2": 2.24, "RPBE": 1.92}, {"member": "Si₀.₅Ge₀.₅", "note": "Its own record lists a doubt.", "r²SCAN+rVV10": 2.44, "HSE06-D3(BJ)": 2.48, "rev-vdW-DF2": 2.27, "RPBE": 1.96}, {"member": "Si₀.₇₅Ge₀.₂₅", "r²SCAN+rVV10": 2.42, "HSE06-D3(BJ)": 2.45, "rev-vdW-DF2": 2.25, "RPBE": 1.94}], "agreement": {"margin": 0.03, "all methods but RPBE": {"on_each_member's_sign": {"agree": 3, "disagree": 0}, "on_each_pair's_order": {"agree": 0, "disagree": 0, "too_close_to_tell": 3}}, "all methods": {"on_each_member's_sign": {"agree": 3, "disagree": 0}, "on_each_pair's_order": {"agree": 0, "disagree": 0, "too_close_to_tell": 3}}, "HSE06-D3(BJ) against r²SCAN+rVV10": {"on_each_member's_sign": {"agree": 3, "disagree": 0}, "on_each_pair's_order": {"agree": 1, "disagree": 0, "too_close_to_tell": 2}, "mean_difference": 0.0333, "mean_absolute_difference_as_percent_of_the_mean_size": 1.4, "mean_absolute_difference_in_changes_between_members_as_percent_of_their_mean_size": 20.0}, "rev-vdW-DF2 against r²SCAN+rVV10": {"on_each_member's_sign": {"agree": 3, "disagree": 0}, "on_each_pair's_order": {"agree": 0, "disagree": 0, "too_close_to_tell": 3}, "mean_difference": -0.163, "mean_absolute_difference_as_percent_of_the_mean_size": 6.8, "mean_absolute_difference_in_changes_between_members_as_percent_of_their_mean_size": 40.0}, "RPBE against r²SCAN+rVV10": {"on_each_member's_sign": {"agree": 3, "disagree": 0}, "on_each_pair's_order": {"agree": 1, "disagree": 0, "too_close_to_tell": 2}, "mean_difference": -0.477, "mean_absolute_difference_as_percent_of_the_mean_size": 19.7, "mean_absolute_difference_in_changes_between_members_as_percent_of_their_mean_size": 20.0}}}]}